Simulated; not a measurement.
{"formula": "CsAgCl2", "space_group": "Cmcm", "property": "lattice thermal conductivity", "of": {"temperature_K": 600}, "method": {"name": "the phonons' Boltzmann equation with three-phonon, four-phonon and isotope scattering, and wave-like tunnelling between branches, on forces from r²SCAN+rVV10", "program": "The DFT code, phono3py 4.13 and FourPhonon 1.3, with our own scripts for the force constants", "known_error": "In our tests near 300 K, some in PBEsol, crystals that were too anharmonic for this method or had imaginary modes came out at 0.3 to 4 times the measured value."}, "notes": ["An element's sites are numbered in the order in which the structure lists them.", "Wavevectors q are in the reciprocal axes of the conventional cell. After ≡ comes the shortest equivalent one.", "The remaining notes are on the crystal's structure and ground state.", "r²SCAN+rVV10 puts Cu's and Ag's filled d levels too high, so such a compound's gap is typically 1 to 2 eV too narrow, and can close."], "caution": "Some of these results are doubtful; see the notes after them.", "structure": {"cell": {"a": 4.348, "b": 19.109, "c": 5.576}, "sites": [["Cs", "4c", 0, 0.0838, 0.25], ["Ag", "4c", 0, 0.3007, 0.25], ["Cl", "4c", 0, 0.4325, 0.25], ["Cl", "4c", 0, 0.724, 0.25]], "relaxed_in": "r²SCAN+rVV10", "starting_structure": "a measured one from the Crystallography Open Database"}, "values": {"conductivity_W_per_m_K": null}, "ground_state": {"method": "r²SCAN+rVV10", "program": "dft", "energy_above_hull_meV_per_atom": 0, "magnetic_order": "none"}, "notes_on_the_results": {"notes": ["The conductivity isn't settled, since in displacements as large as thermal motion's at 600 K the cubic forces are 51.6% of the harmonic ones, and we trust force constants of the lattice at rest only up to 30%. The fitted force constants give no imaginary phonon.", "Its phonons' widths are on average 31.7% of their frequencies, counting none as over 100%, where we trust this perturbation theory only up to 8%. Without four-phonon scattering, whose calculated rates are unsure once they are so high, the mean width would be 20.2%. The solution itself came to 0.30 W/(m K), as a mean over directions. That and the figures below may be far off, and count as no values. In our tests, crystals that were too anharmonic mostly came out at 0.4 to 0.9 times their measured conductivities, but CuI at 4 times. The force constants were fitted to the forces in 140 randomly displaced supercells, with Born charges found by perturbation theory with r²SCAN.", "By direction, the solution came to 0.29 W/(m K) along a, 0.29 along b and 0.33 along c.", "The heat capacity is 1.42 MJ/(m³ K). In displacements as large as classical thermal motion's, the cubic forces are 52% of the harmonic ones. The strongest bonds set that figure, which says little of a loosely held atom. Over all the modes, most of which carry little heat, the phonons' widths are on average 31.7% of their frequencies, and would be 20.2% without four-phonon scattering. Four-phonon collisions make 33% of the scattering of those that carry the heat.", "Half of the heat is carried by phonons below 26 cm⁻¹, and nine tenths below 102, in a spectrum that reaches 224. Half is carried by free paths of over 2.1 nm, in modes that hold 1.4% of the heat capacity. Half is carried by phonons that are faster than 1.2 km/s, and half by those that live longer than 1.6 ps. These medians follow whichever modes still carry the heat, so more scattering can raise them.", "By frequency, in steps of 20 cm⁻¹ from zero, the shares of the heat are 37, 34, 13, 6, 1, 3 and 3%, with 4% above 140. By branch, counted from the lowest at each wavevector, the first 6 carry 28, 19, 22, 3, 5 and 2%, and the other 18 together 22%.", "These are the 8 modes with the largest shares of the heat on this mesh of 1,326 wavevectors, each with its number of equivalent wavevectors, its frequency, speed and lifetime, and their joint share: branch 1 at q = (0, 0, 1/13), ×2, 6 cm⁻¹, 1.2 km/s, 70 ps, 3.0%; branch 1 at q = (0, 1/3, 0), ×2, 7 cm⁻¹, 1.2 km/s, 52 ps, 3.0%; branch 3 at q = (0, 1/3, 1/13), ×4, 21 cm⁻¹, 2.8 km/s, 5.7 ps, 2.6%; branch 3 at q = (0, 1/3, 0), ×2, 18 cm⁻¹, 3.0 km/s, 6.2 ps, 2.2%; branch 3 at q = (0, 0, 1/13), ×2, 14 cm⁻¹, 3.0 km/s, 8.9 ps, 2.2%; branch 3 at q = (1/17, 1/3, 1/13), ×8, 25 cm⁻¹, 2.6 km/s, 2.7 ps, 1.9%; branch 1 at q = (1/17, 1/3, 1/13), ×8, 11 cm⁻¹, 1.3 km/s, 9.2 ps, 1.7%; branch 3 at q = (1/17, 0, 1/13), ×4, 19 cm⁻¹, 2.8 km/s, 4.0 ps, 1.6%. The modes nearest Γ also stand for the longer waves that the mesh misses, so their shares, and those of the lowest frequencies, depend on the mesh. The four-phonon rates are sampled at random, so the lifetime and share of a mode that is scattered mostly that way can be far off.", "It would be 27% higher without four-phonon scattering, the same with one isotope of each element, and the same by relaxation times, which treat every collision as resisting the flow. Tunnelling between modes gives 49% of it, or 0.15 W/(m K), which is left out of the shares of the heat above. Our own correction for the longest sound waves, which phono3py's mesh samples poorly, gives 6% of the conductivity. In grains of 100 nm, whose walls scatter every phonon, it is 0.29 W/(m K), or 97% as much. That includes 0.15 W/(m K) of tunnelling, which was calculated again with the walls' scattering added to the modes' widths. Of the heat in those grains, tunnelling aside, half is carried below 28 cm⁻¹ and nine tenths below 110, and the lowest three branches carry 66%. With tunnelling, the conductivity within such a grain is 0.28 W/(m K) along a, 0.28 along b and 0.31 along c. Tunnelling isn't calculated again for the mean values without four-phonon scattering and with one isotope of each element, but is held at 0.15 W/(m K).", "By the fitted force constants, the lowest optical mode at Γ is 32 cm⁻¹, moving the atoms mostly along c, with 47% of its kinetic energy on Ag, 39% on Cs and 14% on Cl; and the lowest mode of the waves that double the cell, at the zone-boundary point q = (1, 0, 0) ≡ (0, 1, 0), is 19 cm⁻¹, moving the atoms mostly along c, with 78% of its kinetic energy on Cs and 18% on Cl (17% on Cl1). Under 40 cm⁻¹ the fit can be off by tens of cm⁻¹, and can hide a weak instability. A mode can be low because its atoms are heavy, so these shares needn't show which atom is held most loosely.", "At 600 K its phonons are strongly damped. Heat then also shifts their frequencies, which is left out, and can change the value by a third or more.", "A separate calculation of its harmonic spectrum, by frozen waves, found no imaginary mode at its own wavevectors."]}, "run_times": {"this_property": ["Drawing of randomly displaced supercells: 1 s on 4 vCPUs (Intel Xeon).", "r²SCAN+rVV10 single point, 50 runs: from 14 s (24 atoms, 6 k-points) to 23 s (40 atoms, 3 k-points) on 4 vCPUs (AMD EPYC), summing to 14 min.", "r²SCAN+rVV10 single point, 94 runs: from 6 s (40 atoms, 4 k-points) to 14 s (40 atoms, 2×2×2 k-mesh) on 16 vCPUs (AMD EPYC), summing to 14 min.", "r²SCAN DFPT permittivity and Born charges with their ground state (8 atoms, 40 k-points, further k-points of its own for the field's response): 31 s on 4 vCPUs (AMD EPYC).", "phono3py and FourPhonon, phonon Boltzmann transport with three-phonon scattering and randomly sampled four-phonon processes, after a fit of force constants to given forces (8 atoms, 1,326 three-phonon q-points): 4.4 min on 16 vCPUs (Intel Xeon).", "Together these used 6.0 vCPU-hours."]}}